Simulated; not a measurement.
{"formula": "Mg2SiO4", "space_group": "Pnma", "property": "barrier to an ion's migration", "of": {"ion": "Mg", "charge": 2, "mechanism": "vacancy", "path": "the easiest"}, "method": {"name": "r²SCAN in a supercell, on paths from nudged elastic bands in the learned potential PET-MAD", "program": "Our DFT code, with UPET 0.3.1 and ASE 3.30 for the paths", "known_error": "For doubly charged ions in crystals without moments we have compared only four barriers with measurements, which plain r²SCAN missed by 0.1 to 0.3 eV, three of them too low."}, "notes": ["The barrier is the least energy, above the lowest form of one isolated vacancy, at which the hops that were found join into an endless path. The energy to make the vacancy, its binding to other defects, and zero-point motion are left out.", "The supercell has 56 atoms and repeats every 7.6 Å, with the crystal's lattice held. The vacancy is made by removing Mg²⁺, against a uniform background charge, so no polaron goes with it.", "The potential's own values and the size corrections come from structures that the learned potential PET-MAD relaxed and DFT didn't. The potential was trained on r²SCAN, and has no notion of charge.", "Each energy has its own size correction, for the strain between the defect and its periodic copies, which the potential finds in a cell of 224 atoms. By a sum over point charges, the charge's interaction with its copies makes the barrier too high by about 1.1 eV divided by the static permittivity, which wasn't calculated.", "An element's sites are numbered in the order in which the structure lists them.", "Fixed settings of the search for hops, unless a run says otherwise: BFGS relaxes the defect's forms to 0.015 eV/Å or for 150 steps, whichever comes first. A band starts with 5 to 9 images between its ends, and has springs of 1 eV/Å² and the improved tangent. FIRE moves it to 0.3 eV/Å or for 25 steps, and then, with its top image climbing and looser limits for the others, to 0.04 eV/Å or for 80 steps. A band that passes a resting place is split there. A top image that hasn't settled is then moved on its own, by BFGS. A hop is given up if its ends relax to other places, if over 0.12 eV/Å is left on its top image, or if an atom jumps over 2.2 Å between images. In a larger cell BFGS relaxes each form and saddle to 0.01 eV/Å or for 110 steps, with a saddle kept from moving along its band. Any band still running 120 minutes into the search is stopped, and so is any relaxation at 180 minutes.", "Fixed settings of DFT's correction of a hop: it takes up to 10 quasi-Newton steps, which start from the potential's force constants and move no atom over 0.2 Å. They end once the next is predicted to change the energy by under 0.02 eV, or 0.06 after the last that is allowed, and that change is added. A saddle whose first forces reach 0.15 eV/Å (rms) is also tested by a step off it, if any step is left.", "The remaining notes are on the crystal's structure and ground state.", "The gap in r²SCAN is typically 20 to 30% too narrow, by our tests."], "caution": "Some of these results are doubtful; see the notes after them.", "structure": {"cell": {"a": 10.184, "b": 5.974, "c": 4.752}, "sites": [["Mg", "4a", 0, 0, 0], ["Mg", "4c", 0.2232, 0.25, 0.4913], ["Si", "4c", 0.4062, 0.25, 0.9259], ["O", "4c", 0.0535, 0.25, 0.7221], ["O", "4c", 0.4085, 0.25, 0.2659], ["O", "8d", 0.163, 0.5326, 0.2764]], "relaxed_in": "r²SCAN", "starting_structure": "a measured one from the Crystallography Open Database"}, "values": {"barrier_eV": 0.81, "path_crosses_the_crystal": "along b", "hops_calculated_in_DFT": [{"between": "Mg1 and Mg1", "length_Å": 2.99, "direction": "along b", "saddle_above_the_lowest_form_eV": 0.81}], "neighbours_of_the_moving_ion": {"at_the_limiting_saddle": "3 O at 1.88 to 1.95 Å, 1 more O at 2.56 Å and 3 Si at 2.79 to 3.02 Å", "nearest_other_atom_there": "O at 2.86 Å", "nearest_O_there_had_they_not_moved": "1.67 to 1.97 Å", "nearest_O_when_it_is_on_its_lattice_site": "6 at 2.07 to 2.13 Å"}, "size_correction_in_the_barrier_eV": -0.12, "by_the_learned_potential_alone": {"barrier_eV": 0.74, "energies_along_the_limiting_hop_without_size_correction_eV": [0.0, 0.17, 0.64, 0.86, 0.65, 0.86, 0.63, 0.17, 0.0], "limiting_hop_bows_by_Å": 0.7}}, "ground_state": {"method": "r²SCAN", "program": "our DFT code", "energy_above_hull_meV_per_atom": 0, "magnetic_order": "none"}, "notes_on_the_results": {"notes": ["As the potential relaxes it, without DFT, the vacancy is lowest at Mg1. It is 1.11 eV higher at Mg2.", "In the potential, and before any correction for the cell's size, the limiting hop has a resting place on the way, 0.21 eV below the saddle.", "On the potential's vacancy and saddle, r²SCAN found forces of 0.52 eV/Å (rms). Relaxing them in r²SCAN moved atoms by up to 0.08 Å. That took 2 steps for the vacancy and 3 steps for the saddle.", "Joining hops into one network in all three directions takes 1.67 eV, by a calculation that rests partly on structures which only the potential relaxed.", "In the supercell the potential has 0.86 eV for the saddle that limits its own easiest path, and on the same structures, with no atom moved, a second potential, PET-OMat, has 0.80 eV.", "The search follows a limited number of forms and hops, and can miss a lower path. Of 7 candidate hops, 4 were followed to a saddle.", "The remaining notes are on the crystal's structure and ground state.", "Only estimates put some other structures of this formula higher, so one may still be lower. They rest partly on a stored DFT result in ABINIT's r²SCAN, shifted by a fit to the scale of our DFT code's r²SCAN, and partly on structures that a learned potential relaxed, and DFT didn't."]}, "run_times": {"this_property": ["The learned potential PET-MAD, relaxations and nudged elastic bands for a vacancy's hops (55 atoms, at least 4 paths, minima and saddles relaxed again with 223 atoms): 4.3 min on 16 vCPUs (Intel Xeon).", "The learned potential PET-MAD, finite-difference Hessian to precondition DFT's steps, 2 runs (55 atoms): 46 to 50 s each on 4 vCPUs (AMD EPYC).", "Our DFT code, r²SCAN single point, 8 runs (55 atoms, 1 k-point, charged cell): 8 to 13 s each on 4 vCPUs (AMD EPYC), summing to 89 s.", "Together these used 82 vCPU-minutes."]}}